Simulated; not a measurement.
{"series": "AlN with n Zn on cation sites and n Si on cation sites, in a cell of 48 formula units, as a film at 0% strain", "what_changes": "the number n", "about": "These values are gathered from the members' own records, and the series may have further members that aren't given here. A pair of members is compared in the methods that have both. The methods disagree on it if two put it in opposite orders, each by more than any stated margin, and it's otherwise too close to tell if one is within that margin. Signs are counted likewise. A percentage is null where the mean size is within the margin. Agreement between methods doesn't show that they're right.", "quantities": [{"quantity": "the wurtzite phase's gap, in eV", "methods_and_checks": ["DFT, from structures that the learned potential PET-MAD proposed. Each semilocal functional has its own relaxations, and any other method is a single point on those of r²SCAN+rVV10. A film is a bulk cell, strained from its own composition's stress-free wurtzite phase. The gap counts a defect's level. The nearest checks against measurements follow. The HSE06 gap, against AlScN, AlBN, AlYN and ZnMgO films: 12% off on 13 values (mark 10%); the changes are 39% off; 7 of 8 go the right way. This missed our marks."], "members": [{"member": "n = 0 (Al48N48)", "r²SCAN+rVV10": 4.89, "r²SCAN": 4.9, "PBEsol": 4.11, "LDA": 4.42, "HSE06": 5.63, "G₀W₀@r²SCAN": 6.42}, {"member": "n = 4 (Al40Zn4Si4N48)", "r²SCAN+rVV10": 3.85, "r²SCAN": 3.86, "PBEsol": 3.2, "LDA": 3.44, "HSE06": 4.69}, {"member": "n = 8 (Al32Zn8Si8N48)", "r²SCAN+rVV10": 3.09, "r²SCAN": 3.1, "PBEsol": 2.51, "LDA": 2.76, "HSE06": 3.97}], "agreement": {"margin": 0.03, "all methods": {"on_each_member's_sign": {"agree": 3, "disagree": 0}, "on_each_pair's_order": {"agree": 3, "disagree": 0}}, "r²SCAN against r²SCAN+rVV10": {"on_each_member's_sign": {"agree": 3, "disagree": 0}, "on_each_pair's_order": {"agree": 3, "disagree": 0}, "mean_difference": 0.01, "mean_absolute_difference_as_percent_of_the_mean_size": 0.3, "mean_absolute_difference_in_changes_between_members_as_percent_of_their_mean_size": 0.0}, "PBEsol against r²SCAN+rVV10": {"on_each_member's_sign": {"agree": 3, "disagree": 0}, "on_each_pair's_order": {"agree": 3, "disagree": 0}, "mean_difference": -0.67, "mean_absolute_difference_as_percent_of_the_mean_size": 17.0, "mean_absolute_difference_in_changes_between_members_as_percent_of_their_mean_size": 11.1}, "LDA against r²SCAN+rVV10": {"on_each_member's_sign": {"agree": 3, "disagree": 0}, "on_each_pair's_order": {"agree": 3, "disagree": 0}, "mean_difference": -0.403, "mean_absolute_difference_as_percent_of_the_mean_size": 10.2, "mean_absolute_difference_in_changes_between_members_as_percent_of_their_mean_size": 7.8}, "HSE06 against r²SCAN+rVV10": {"on_each_member's_sign": {"agree": 3, "disagree": 0}, "on_each_pair's_order": {"agree": 3, "disagree": 0}, "mean_difference": 0.82, "mean_absolute_difference_as_percent_of_the_mean_size": 20.8, "mean_absolute_difference_in_changes_between_members_as_percent_of_their_mean_size": 7.8}}}, {"quantity": "the barrier to uniform reversal by the layered hexagonal structure, in meV per formula unit", "methods_and_checks": ["DFT, from structures that the learned potential PET-MAD proposed. Each semilocal functional has its own relaxations, and any other method is a single point on those of r²SCAN+rVV10. A film is a bulk cell, strained from its own composition's stress-free wurtzite phase. A barrier is its top over the starting state, so it leaves out the larger climb from any lower structure on the way. Barriers have no measured values. The nearest checks against measurements follow, for r²SCAN+rVV10. The steepest slope of a uniform reversal's energy against its polarisation, in stress-free cells, against alloy films' coercive fields: 4.0 times as large on 9 values (mark 50%). This missed our marks. In clamped AlScN it's 6 times. Films switch by nuclei and moving walls. That slope's relative changes, against those of coercive fields: the changes are 39% off; 12 of 14 go the right way. This met our marks."], "members": [{"member": "n = 0 (Al48N48)", "r²SCAN+rVV10": 434.9, "r²SCAN": 440.3, "PBEsol": 397.0, "LDA": 405.3, "HSE06": 431.1, "RPA@r²SCAN": 435.8}, {"member": "n = 4 (Al40Zn4Si4N48)", "r²SCAN+rVV10": 456.0, "r²SCAN": 460.1, "PBEsol": 415.5, "LDA": 424.8, "HSE06": 454.4}, {"member": "n = 8 (Al32Zn8Si8N48)", "r²SCAN+rVV10": 509.4, "r²SCAN": 511.0, "PBEsol": 470.0, "LDA": 483.9, "HSE06": 510.2}], "agreement": {"margin": 2.0, "all methods": {"on_each_member's_sign": {"agree": 3, "disagree": 0}, "on_each_pair's_order": {"agree": 3, "disagree": 0}}, "r²SCAN against r²SCAN+rVV10": {"on_each_member's_sign": {"agree": 3, "disagree": 0}, "on_each_pair's_order": {"agree": 3, "disagree": 0}, "mean_difference": 3.7, "mean_absolute_difference_as_percent_of_the_mean_size": 0.8, "mean_absolute_difference_in_changes_between_members_as_percent_of_their_mean_size": 5.1}, "PBEsol against r²SCAN+rVV10": {"on_each_member's_sign": {"agree": 3, "disagree": 0}, "on_each_pair's_order": {"agree": 3, "disagree": 0}, "mean_difference": -39.3, "mean_absolute_difference_as_percent_of_the_mean_size": 8.4, "mean_absolute_difference_in_changes_between_members_as_percent_of_their_mean_size": 3.5}, "LDA against r²SCAN+rVV10": {"on_each_member's_sign": {"agree": 3, "disagree": 0}, "on_each_pair's_order": {"agree": 3, "disagree": 0}, "mean_difference": -28.8, "mean_absolute_difference_as_percent_of_the_mean_size": 6.2, "mean_absolute_difference_in_changes_between_members_as_percent_of_their_mean_size": 7.7}, "HSE06 against r²SCAN+rVV10": {"on_each_member's_sign": {"agree": 3, "disagree": 0}, "on_each_pair's_order": {"agree": 3, "disagree": 0}, "mean_difference": -1.53, "mean_absolute_difference_as_percent_of_the_mean_size": 0.4, "mean_absolute_difference_in_changes_between_members_as_percent_of_their_mean_size": 6.2}}}, {"quantity": "the barrier on the lowest free path found, in meV per formula unit", "methods_and_checks": ["DFT, from structures that the learned potential PET-MAD proposed. Each semilocal functional has its own relaxations, and any other method is a single point on those of r²SCAN+rVV10. A film is a bulk cell, strained from its own composition's stress-free wurtzite phase. A barrier is its top over the starting state, so it leaves out the larger climb from any lower structure on the way. On a free path the rows of atoms needn't reverse in step, so its barrier depends on the cell's size. The main method is r²SCAN+rVV10. The other methods have only the saddle that is highest in the main one. Barriers have no measured values. The nearest checks against measurements follow, for r²SCAN+rVV10. The steepest slope of a uniform reversal's energy against its polarisation, in stress-free cells, against alloy films' coercive fields: 4.0 times as large on 9 values (mark 50%). This missed our marks. In clamped AlScN it's 6 times. Films switch by nuclei and moving walls. That slope's relative changes, against those of coercive fields: the changes are 39% off; 12 of 14 go the right way. This met our marks."], "members": [{"member": "n = 0 (Al48N48)", "r²SCAN+rVV10": 95.9, "r²SCAN": 92.2, "PBEsol": 93.6, "LDA": 97.3, "HSE06": 93.0}, {"member": "n = 4 (Al40Zn4Si4N48)", "r²SCAN+rVV10": 90.7, "r²SCAN": 87.0, "PBEsol": 87.4, "LDA": 91.2, "HSE06": 87.3}, {"member": "n = 8 (Al32Zn8Si8N48)", "r²SCAN+rVV10": 93.0, "r²SCAN": 89.6, "PBEsol": 90.6, "LDA": 94.0, "HSE06": 90.6}], "agreement": {"margin": 2.0, "all methods": {"on_each_member's_sign": {"agree": 3, "disagree": 0}, "on_each_pair's_order": {"agree": 3, "disagree": 0}}, "r²SCAN against r²SCAN+rVV10": {"on_each_member's_sign": {"agree": 3, "disagree": 0}, "on_each_pair's_order": {"agree": 3, "disagree": 0}, "mean_difference": -3.6, "mean_absolute_difference_as_percent_of_the_mean_size": 3.9, "mean_absolute_difference_in_changes_between_members_as_percent_of_their_mean_size": 5.8}, "PBEsol against r²SCAN+rVV10": {"on_each_member's_sign": {"agree": 3, "disagree": 0}, "on_each_pair's_order": {"agree": 3, "disagree": 0}, "mean_difference": -2.67, "mean_absolute_difference_as_percent_of_the_mean_size": 2.9, "mean_absolute_difference_in_changes_between_members_as_percent_of_their_mean_size": 19.2}, "LDA against r²SCAN+rVV10": {"on_each_member's_sign": {"agree": 3, "disagree": 0}, "on_each_pair's_order": {"agree": 3, "disagree": 0}, "mean_difference": 0.967, "mean_absolute_difference_as_percent_of_the_mean_size": 1.0, "mean_absolute_difference_in_changes_between_members_as_percent_of_their_mean_size": 17.3}, "HSE06 against r²SCAN+rVV10": {"on_each_member's_sign": {"agree": 3, "disagree": 0}, "on_each_pair's_order": {"agree": 3, "disagree": 0}, "mean_difference": -2.9, "mean_absolute_difference_as_percent_of_the_mean_size": 3.1, "mean_absolute_difference_in_changes_between_members_as_percent_of_their_mean_size": 19.2}}}, {"quantity": "the polarisation that reverses by the layered hexagonal structure, in μC/cm²", "methods_and_checks": ["DFT, from structures that the learned potential PET-MAD proposed. Each semilocal functional has its own relaxations, and any other method is a single point on those of r²SCAN+rVV10. A film is a bulk cell, strained from its own composition's stress-free wurtzite phase. The nearest checks against measurements follow, for r²SCAN+rVV10. The polarisation, against the remanent one of AlScN, AlBN, AlYN, AlGdN, GaScN and ZnMgO films: 7% off on 15 values (mark 10%); the changes are 37% off; 6 of 6 go the right way. This met our marks."], "members": [{"member": "n = 0 (Al48N48)", "r²SCAN+rVV10": 134.9, "r²SCAN": 134.7, "PBEsol": 133.8, "LDA": 136.0}, {"member": "n = 4 (Al40Zn4Si4N48)", "r²SCAN+rVV10": 136.5, "r²SCAN": 136.2, "PBEsol": 135.5, "LDA": 137.7}, {"member": "n = 8 (Al32Zn8Si8N48)", "r²SCAN+rVV10": 138.2, "r²SCAN": 137.7, "PBEsol": 137.4, "LDA": 139.8}], "agreement": {"margin": 0.3, "all methods": {"on_each_member's_sign": {"agree": 3, "disagree": 0}, "on_each_pair's_order": {"agree": 3, "disagree": 0}}, "r²SCAN against r²SCAN+rVV10": {"on_each_member's_sign": {"agree": 3, "disagree": 0}, "on_each_pair's_order": {"agree": 3, "disagree": 0}, "mean_difference": -0.333, "mean_absolute_difference_as_percent_of_the_mean_size": 0.2, "mean_absolute_difference_in_changes_between_members_as_percent_of_their_mean_size": 9.1}, "PBEsol against r²SCAN+rVV10": {"on_each_member's_sign": {"agree": 3, "disagree": 0}, "on_each_pair's_order": {"agree": 3, "disagree": 0}, "mean_difference": -0.967, "mean_absolute_difference_as_percent_of_the_mean_size": 0.7, "mean_absolute_difference_in_changes_between_members_as_percent_of_their_mean_size": 9.1}, "LDA against r²SCAN+rVV10": {"on_each_member's_sign": {"agree": 3, "disagree": 0}, "on_each_pair's_order": {"agree": 3, "disagree": 0}, "mean_difference": 1.3, "mean_absolute_difference_as_percent_of_the_mean_size": 1.0, "mean_absolute_difference_in_changes_between_members_as_percent_of_their_mean_size": 15.2}}}]}